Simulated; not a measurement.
{"material": "Zr on 6H-SiC(0001)", "family": "contacts to silicon carbide", "design": {"semiconductor": "6H-SiC", "face": "(0001)", "contact": "Zr"}, "name": "Zr on 6H-SiC(0001)", "semiconductor": "6H-SiC", "semiconductor_face": "(0001)", "contact": "Zr", "contact_structure": "hcp", "contact_space_group": "P6_3/mmc", "spin": "none, so any magnetic order is left out", "terminating_element": null, "segregated_element": null, "method": "Periodic cells of alternating semiconductor and contact, each with two interfaces and its own orientation of the contact, which takes the strain. The learned potential PET-MAD chose each cell's endings and arrangement. Our DFT code then relaxed all but the semiconductor's middle in r²SCAN (PAW, 480 eV). A barrier joins r²SCAN's Fermi level to the bulk's HSE06 band edges through the electrostatic potential in that middle, with spin–orbit coupling in the valence edge. It is the named face's, and the interface energy is the mean of that face's and the opposite one's. The interface energy is against the bulk semiconductor and the strained contact, whose strain energy is the learned potential's, at the chemical potentials given, which are in the middle of any range that is left free, and against the pure element for any added atoms. That with no reservoir has each cell at the potentials that favour it least, of those that the two crystals allow. A relaxation has settled once its forces are under 0.12 eV/Å and the next step promises under 0.03 eV, or once they are under 0.35 eV/Å and two steps have gained under 0.03 eV.", "check_against_measurements": {"summary": "This method failed its comparison with measurements on such contacts. Against 8 published barriers of cleanly laid or reacted contacts on bare 6H-SiC, it was 0.39 eV off (root mean square), and 0.18 eV too high on average. Seven more, on oxygen-covered 3C-SiC, were 0.71 eV too low. Over all 15, the difference between two contacts was 0.51 eV off, which is worse than the 0.41 eV of predicting none, and had the right sign in only 12 of 23 pairs that differ by 0.2 eV or more. Most compounds, and interface energies, are unchecked. The calculated gaps are 0.11 to 0.14 eV under the measured ones in Hara's thesis (Kyoto University). So these values are this method's, and aren't known to be a real contact's.", "properties": {}}, "notes": ["on this polar face the barrier is rough, as the potential's slope in the semiconductor's middle is followed in a straight line to the face", "every interface is clean and at 0 K; the search lets the outer 3 to 4 Å of each crystal mix, which for a reactive metal can take up most or all of the contact, as that may be only 11 Å thick", "the search is short and can miss the lowest arrangement, and the barriers have no image lowering or band bending", "the k-mesh is shifted to leave out the zone's centre, so states at a band's very edge aren't sampled; a negative barrier means that the Fermi level lies in the band, and its size is rough", "VASP supplied the band edges' small steps from the k-mesh to the true extrema, and the spin–orbit shift", "the search could add or remove outer atoms, so the element that meets the contact needn't be the one that usually ends this face"], "caution": "Some of these results are doubtful; see the notes after them.", "electron_barrier_eV": 1.03, "hole_barrier_eV": 1.88, "hse06_band_gap_eV": 2.91, "interface_energy_J_per_m2": -0.33, "interface_energy_with_no_reservoir_J_per_m2": -0.07, "values_are": "means over the cells", "cells_without_a_result": 0, "barrier_standard_error_eV": 0.27, "barrier_standard_error_is": "from the 0.27 eV by which such a contact's cells usually scatter", "chemical_potentials_against_the_elements_eV": {"Si": -0.36, "C": -0.36, "Zr": 0.0}, "cells": [{"contact_face": "(10-10)", "contact_strains_percent": [3.4, -5.2], "area_angstrom2": 32.8, "formula": "C35Si32Zr20", "electron_barrier_eV": 1.03, "hole_barrier_eV": 1.88, "interface_energy_J_per_m2": -0.33, "rough_electron_barrier_at_the_opposite_face_eV": 0.59, "k_mesh": [6, 6, 1], "largest_force_eV_per_angstrom": 0.073, "relaxation_settled": true, "thickest_mixed_layer_angstrom": 2.1, "contact_atoms": 20, "contact_atoms_over_3.6_angstrom_from_the_semiconductors": 6, "structure_from_the_learned_potential": {"lattice_angstrom": [[6.153, 0.0, 0.0], [-3.077, 5.329, 0.0], [-0.43, 1.542, 34.15]], "species": ["Zr", "Zr", "C", "Zr", "Zr", "Zr", "Zr", "C", "C", "C", "C", "Si", "Si", "Si", "Si", "C", "C", "C", "C", "Si", "Si", "Si", "Si", "C", "C", "C", "C", "Si", "Si", "Si", "Si", "C", "C", "C", "C", "Si", "Si", "Si", "Si", "C", "C", "C", "C", "Si", "Si", "Si", "Si", "C", "C", "C", "C", "Si", "Si", "Si", "Si", "C", "C", "C", "C", "Si", "Si", "Si", "Si", "C", "C", "C", "C", "Si", "Si", "Si", "Si", "C", "Zr", "Zr", "Zr", "Zr", "C", "Zr", "Zr", "Zr", "Zr", "Zr", "Zr", "Zr", "Zr", "Zr", "Zr"], "cartesian_positions_angstrom": [[-1.927, 4.202, -14.722], [-0.385, 1.551, -14.714], [-0.092, 3.495, -13.601], [0.007, 5.309, -12.259], [1.527, 2.677, -12.254], [-1.539, 2.659, -12.078], [3.053, 5.311, -12.078], [0.006, 3.557, -10.398], [1.54, 0.89, -10.398], [3.068, 3.548, -10.379], [4.607, 0.882, -10.379], [-1.528, 4.446, -9.748], [0.009, 1.783, -9.748], [3.062, 1.768, -9.747], [1.527, 4.434, -9.743], [0.0, 1.777, -7.868], [3.075, 1.775, -7.868], [-1.538, 4.441, -7.869], [1.536, 4.44, -7.863], [4.613, 2.664, -7.234], [-0.001, -0.001, -7.232], [3.076, -0.0, -7.228], [1.538, 2.664, -7.228], [-0.001, 0.0, -5.348], [4.614, 2.664, -5.349], [3.075, 0.0, -5.346], [1.537, 2.664, -5.345], [1.538, 4.441, -4.716], [3.076, 1.776, -4.716], [-1.539, 4.44, -4.716], [-0.001, 1.776, -4.716], [1.538, 4.441, -2.831], [3.077, 1.776, -2.831], [-1.538, 4.441, -2.831], [0.0, 1.776, -2.831], [0.0, 3.553, -2.204], [1.538, 0.888, -2.204], [3.077, 3.553, -2.204], [4.615, 0.888, -2.204], [0.0, 3.553, -0.317], [1.538, 0.888, -0.317], [3.077, 3.553, -0.317], [4.615, 0.888, -0.317], [0.0, 0.0, 0.314], [4.615, 2.664, 0.314], [3.077, 0.0, 0.314], [1.538, 2.664, 0.314], [0.0, 0.0, 2.206], [4.615, 2.664, 2.206], [3.077, 0.0, 2.206], [1.538, 2.664, 2.206], [0.0, 3.553, 2.831], [1.538, 0.888, 2.831], [3.077, 3.553, 2.831], [4.615, 0.888, 2.831], [-0.002, 3.552, 4.73], [1.553, 0.897, 4.714], [3.067, 3.552, 4.729], [4.61, 0.88, 4.729], [1.533, 4.438, 5.377], [3.086, 1.782, 5.365], [-1.55, 4.452, 5.321], [0.004, 1.762, 5.322], [-1.571, 4.468, 7.178], [0.006, 1.736, 7.178], [3.121, 1.802, 7.291], [1.526, 4.434, 7.304], [-1.434, 2.726, 7.824], [-0.051, 5.323, 7.828], [1.509, 2.621, 7.829], [0.018, 0.012, 7.975], [-1.185, 2.869, 9.631], [3.088, 1.779, 9.93], [1.257, 4.276, 10.014], [-1.653, 4.409, 11.067], [-0.082, 1.698, 11.072], [0.275, 3.718, 12.042], [2.254, 3.076, 12.912], [3.794, 0.416, 12.914], [0.658, 0.373, 14.0], [-0.843, 3.067, 13.89], [1.464, 4.406, 15.886], [2.999, 1.738, 15.874], [-0.063, 1.74, 16.725], [-1.628, 4.387, 16.749], [3.82, 0.44, 18.848], [2.277, 3.098, 18.834]]}, "structure_relaxed_in_r2scan": {"lattice_angstrom": [[6.153, 0.0, 0.0], [-3.077, 5.329, 0.0], [-0.539, 1.461, 34.103]], "species": ["Zr", "Zr", "C", "Zr", "Zr", "Zr", "Zr", "C", "C", "C", "C", "Si", "Si", "Si", "Si", "C", "C", "C", "C", "Si", "Si", "Si", "Si", "C", "C", "C", "C", "Si", "Si", "Si", "Si", "C", "C", "C", "C", "Si", "Si", "Si", "Si", "C", "C", "C", "C", "Si", "Si", "Si", "Si", "C", "C", "C", "C", "Si", "Si", "Si", "Si", "C", "C", "C", "C", "Si", "Si", "Si", "Si", "C", "C", "C", "C", "Si", "Si", "Si", "Si", "C", "Zr", "Zr", "Zr", "Zr", "C", "Zr", "Zr", "Zr", "Zr", "Zr", "Zr", "Zr", "Zr", "Zr", "Zr"], "cartesian_positions_angstrom": [[-1.777, 4.333, -14.735], [-0.203, 1.614, -14.727], [-0.032, 3.529, -13.591], [0.016, 5.333, -12.232], [1.55, 2.677, -12.23], [-1.534, 2.664, -12.126], [3.042, 5.309, -12.063], [-0.009, 3.547, -10.409], [1.53, 0.882, -10.405], [3.065, 3.544, -10.39], [4.602, 0.881, -10.39], [-1.539, 4.438, -9.752], [-0.002, 1.776, -9.751], [3.06, 1.766, -9.762], [1.519, 4.429, -9.757], [-0.007, 1.772, -7.869], [3.068, 1.771, -7.872], [-1.545, 4.436, -7.869], [1.531, 4.436, -7.87], [4.605, 2.659, -7.238], [-0.008, -0.005, -7.238], [3.071, -0.002, -7.237], [1.534, 2.66, -7.237], [-0.004, -0.003, -5.346], [4.611, 2.662, -5.346], [3.072, -0.003, -5.346], [1.534, 2.662, -5.345], [1.534, 4.438, -4.717], [3.073, 1.774, -4.717], [-1.542, 4.439, -4.717], [-0.004, 1.774, -4.717], [1.538, 4.441, -2.831], [3.077, 1.776, -2.831], [-1.538, 4.441, -2.831], [0.0, 1.776, -2.831], [0.0, 3.553, -2.204], [1.538, 0.888, -2.204], [3.077, 3.553, -2.204], [4.615, 0.888, -2.204], [0.0, 3.553, -0.317], [1.538, 0.888, -0.317], [3.077, 3.553, -0.317], [4.615, 0.888, -0.317], [0.0, 0.0, 0.314], [4.615, 2.664, 0.314], [3.077, 0.0, 0.314], [1.538, 2.664, 0.314], [0.0, 0.0, 2.206], [4.615, 2.664, 2.206], [3.077, 0.0, 2.206], [1.538, 2.664, 2.206], [0.0, 3.553, 2.831], [1.538, 0.888, 2.831], [3.077, 3.553, 2.831], [4.615, 0.888, 2.831], [0.0, 3.554, 4.722], [1.56, 0.902, 4.706], [3.072, 3.559, 4.724], [4.617, 0.882, 4.724], [1.533, 4.439, 5.377], [3.096, 1.788, 5.358], [-1.545, 4.46, 5.325], [0.013, 1.762, 5.325], [-1.557, 4.483, 7.176], [0.027, 1.742, 7.176], [3.145, 1.817, 7.286], [1.526, 4.436, 7.302], [-1.397, 2.747, 7.814], [-0.045, 5.345, 7.831], [1.529, 2.622, 7.83], [0.022, 0.015, 8.011], [-1.11, 2.913, 9.609], [3.134, 1.816, 9.915], [1.191, 4.24, 10.007], [-1.714, 4.387, 11.086], [-0.139, 1.654, 11.096], [0.215, 3.682, 12.024], [2.187, 3.038, 12.889], [3.717, 0.375, 12.901], [0.554, 0.328, 13.989], [-0.91, 3.028, 13.861], [1.429, 4.353, 15.895], [2.974, 1.721, 15.86], [-0.156, 1.67, 16.661], [-1.678, 4.362, 16.661], [3.842, 0.438, 18.894], [2.358, 3.118, 18.775]]}}], "notes_on_the_results": {"notes": ["in its cell the two crystals have mixed, so the interface isn't abrupt: the barrier there is that of the mixed layer found, and not of the contact's own crystal and face, and the interface energy includes the heat of that reaction, as far as this thin cell and short search let it go", "the search could add or remove atoms at the chemical potentials given, as if from a reservoir, and the interface energy includes what that gained; had the two crystals been their only source, with pure elements left over, the same cells would give −0.07 J/m², or less if those elements reacted in turn"]}, "run_times": ["structure search with the learned potential PET-MAD, 3 runs (71 to 157 atoms): 378 to 584 s each on 16 vCPUs (AMD EPYC, Intel Xeon).", "r²SCAN relaxation in our DFT code (87 atoms): 85 s on 16 vCPUs (AMD EPYC).", "r²SCAN single point in our DFT code (87 atoms): 175 s on 16 vCPUs (AMD EPYC)."]}